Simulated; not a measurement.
{"formula": "RbK2HgF6", "space_group": "P2_1/c", "property": "effective masses", "method": {"name": "r²SCAN without spin–orbit coupling or phonons, as the bare bands' conductivity masses, averaged over each edge's carriers at 300 K", "program": "The DFT code and BoltzTraP2 26.3.1"}, "notes": ["A carrier's mass is the harmonic mean over directions.", "The distance to the next band is the least at one k-point, among the states within 0.1 eV of the edge.", "Spin–orbit coupling on its heavy atoms can change the masses markedly.", "The moments are held in their order, which a real crystal may have lost at 300 K. Another order, even of nearly the same energy, can halve or double a heavy mass.", "Values are capped at 50 mₑ. A heavier mass is only rough, and the interpolation's noise can make it far too light.", "The remaining notes are on the crystal's structure and ground state.", "r²SCAN can choose the wrong magnetic order, or give one to a crystal that really has none."], "caution": "Some of these results are doubtful; see the notes after them.", "values": {"electron_mass_mₑ": "over 50", "electron_masses_by_direction_mₑ": {"along c": "over 50", "along b": "over 50", "normal to the bc plane": "over 50"}, "electron_density_of_states_mass_mₑ": 24, "effective_density_of_conduction_states_at_300_K_per_cm3": 3e+21, "distance_to_the_next_conduction_band_of_its_spin_eV": 0.0, "hole_mass_mₑ": "over 50", "hole_masses_by_direction_mₑ": {"along b": 35, "along a": "over 50", "normal to the ab plane": "over 50"}, "hole_density_of_states_mass_mₑ": 19, "effective_density_of_valence_states_at_300_K_per_cm3": 2.1e+21, "distance_to_the_next_valence_band_of_its_spin_eV": 0.0}, "structure": {"cell": {"a": 6.36, "b": 6.805, "c": 10.632, "beta": 123.36}, "sites": [["Rb", "2a", 0, 0, 0], ["K", "4e", 0.2083, 0.0512, 0.7339], ["Hg", "2d", 0.5, 0, 0.5], ["F", "4e", 0.1967, 0.1641, 0.4703], ["F", "4e", 0.2099, 0.7371, 0.3906], ["F", "4e", 0.4212, 0.0924, 0.2898]], "relaxed_in": "r²SCAN", "starting_structure": "a calculated one from the Alexandria database"}, "ground_state": {"method": "r²SCAN", "program": "dft", "energy_above_hull_meV_per_atom": 14, "magnetic_order": "antiferromagnetic", "kind_of_order_is_decided_in_this_method": false}, "notes_on_the_results": {"notes": ["Electrons: 130 mₑ along c, 320 along b and 4900 normal to the bc plane, with a harmonic mean of 280. Their density-of-states mass, with all bands and valleys, is 24.3 mₑ. At the edge's own wavevector, the next band of its spin lies 0.03 eV higher. Among the states within 0.1 eV of the edge, that vertical distance falls to zero.", "Holes: 34.9 mₑ along b, 86 along a and 2800 normal to the ab plane, with a harmonic mean of 74. Their density-of-states mass, with all bands and valleys, is 19.0 mₑ. At the edge's own wavevector, the next band of its spin lies 0.01 eV lower. Among the states within 0.1 eV of the edge, that vertical distance falls to zero.", "The gap of these bands, 0.45 eV, is well under HSE06's, 1.64, so their edges may be other states than the real ones, or have other shapes.", "The magnetic cell is twice as large as the crystal's primitive cell. That folds the bands, so the next band can be the same one, brought from another wavevector.", "The interpolation failed our checks on a uniform k-mesh of 72 points, so these masses are from one of 210, with any finer points near the band edges.", "The remaining notes are on the crystal's structure and ground state.", "The magnetic order is undecided, since the lowest states are too close to rank with confidence.", "The gap depends on the order: in r²SCAN and on the same k-points, another state, with a net moment of 1.0 μB per formula unit, has a gap that is 0.11 eV narrower.", "In r²SCAN, a gap as narrow as this crystal's is often half the real one, or less."], "on_the_method": {"known_error": "We have no test on magnets or on bands as narrow as its electrons' and holes', whose masses depend strongly on the functional, and whose real carriers often hop as small polarons."}}, "run_times": {"this_property": ["r²SCAN single point with band energies, 12 runs (40 atoms, 54 k-points, spin-polarised): from 2.0 min (bands at 26 k-points) to 8.8 min (bands at 160 k-points) on 16 vCPUs, summing to 49 min.", "BoltzTraP2, band interpolation and Boltzmann transport, 2 runs (40 atoms, 12 bands): 3 s (26 irreducible k-points) and 3 s (111 irreducible k-points) on 4 vCPUs (AMD EPYC).", "Together these used 13 vCPU-hours."]}}